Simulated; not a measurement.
{"formula": "SrBi2B4O10", "space_group": "P-1", "property": "band gap under pressure", "method": {"name": "r²SCAN, from cells of slightly less and more volume with the shape and atoms relaxed, at 0 K", "program": "dft", "known_error": "In our tests of r²SCAN on nine mostly stiff crystals without moments, the gap's dE/d ln V was on average 1.0 eV from the measured one and its dE/dP 7 meV per GPa, though a soft crystal's error per GPa can be many times that."}, "notes": ["The slopes leave out spin–orbit coupling, which can change them.", "The remaining notes are on the crystal's structure and ground state.", "With spin–orbit coupling a gap in r²SCAN is usually too narrow, so it needn't be nearer the real one than the gap without."], "caution": "Some of these results are doubtful; see the notes after them.", "structure": {"cell": {"a": 6.814, "b": 6.896, "c": 9.823, "alpha": 96.16, "beta": 109.12, "gamma": 101.61}, "sites": [["Sr", "2i", 0.0344, 0.3488, 0.166], ["Bi", "2i", 0.2653, 0.8613, 0.3361], ["Bi", "2i", 0.3017, 0.4775, 0.5978], ["B", "2i", 0.1542, 0.8921, 0.6326], ["B", "2i", 0.2005, 0.1998, 0.8248], ["B", "2i", 0.3975, 0.7042, 0.073], ["B", "2i", 0.4136, 0.2498, 0.0956], ["O", "2i", 0.0595, 0.317, 0.7493], ["O", "2i", 0.0824, 0.6842, 0.6056], ["O", "2i", 0.1149, 0.985, 0.7516], ["O", "2i", 0.211, 0.6681, 0.0947], ["O", "2i", 0.2202, 0.2085, 0.982], ["O", "2i", 0.2513, 0.9941, 0.5517], ["O", "2i", 0.3553, 0.6073, 0.4142], ["O", "2i", 0.3964, 0.7269, 0.933], ["O", "2i", 0.4125, 0.2799, 0.8176], ["O", "2i", 0.4226, 0.2774, 0.2363]], "relaxed_in": "r²SCAN", "starting_structure": "a calculated one from the Materials Project"}, "values": {"gap_slope_with_pressure_meV_per_GPa": null, "gap_slope_with_log_volume_eV": null, "least_direct_gap_slope_with_log_volume_eV": -0.09, "hydrostatic_bulk_modulus_GPa": 52.3}, "ground_state": {"method": "r²SCAN", "program": "dft", "energy_above_hull_meV_per_atom": 0, "band_gap_eV": 4.19, "band_gap_with_spin_orbit_eV": 3.59, "magnetic_order": "none"}, "notes_on_the_results": {"notes": ["With 2% less and more volume (steps of 0.02 in ln V), and the shape and atoms relaxed, the pressure changes by +1.11 and −0.98 GPa, which is a bulk modulus of 52.3 GPa. Each 1% of volume changes a by 0.16%, b by 0.59% and c by 0.12%, and the angles too.", "The r²SCAN gap changes by −18 meV when squeezed and by +1 meV when stretched. Those make no single slope, as the top of the valence bands moves to another k-point when stretched. The squeezed side alone gives a dE/d ln V of 0.88 eV and the stretched side 0.07, and neither counts as a result.", "The least direct gap changes by +2 meV when squeezed and by −2 meV when stretched, so its dE/d ln V is −0.09 eV and its dE/dP is 1.8 meV per GPa.", "A slope of under 1 eV in the volume is within the method's error, so even its sign is unsure.", "The remaining notes are on the crystal's structure and ground state.", "Without spin–orbit coupling, a wide gap in r²SCAN of an oxide of Bi is typically within about 10% of the measured edge of absorption."]}, "run_times": {"this_property": ["r²SCAN relaxation in a fixed cell, 11 runs (34 atoms, 120 k-points): from 63 s (4 steps) to 2.5 min (8 steps) on 16 vCPUs (AMD EPYC), summing to 19 min.", "r²SCAN single point with band energies, 3 runs (34 atoms, 24 k-points, bands at 79 k-points): 17 to 21 s each on 16 vCPUs (AMD EPYC), summing to 57 s.", "Together these used 5.2 vCPU-hours."]}}